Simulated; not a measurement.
{"series": "Atoms on a site of S, in monolayer WS₂ under 2% biaxial tension", "what_changes": "what is put in", "about": "These values are gathered from the members' own records, and the series may have further members that aren't given here. A pair of members is compared in the methods that have both. The methods disagree on it if two put it in opposite orders, each by more than any stated margin, and it's otherwise too close to tell if one is within that margin. Signs are counted likewise. A percentage is null where the mean size is within the margin. Agreement between methods doesn't show that they're right.", "quantities": [{"quantity": "the neutral defect's formation energy, with every element from its own phase, in eV", "methods_and_checks": ["Plane-wave DFT, of single defects or pairs in free-standing monolayers, in cells of 72 to 252 sites at Γ, with no spin–orbit coupling. Each charge's lowest shape and spin was searched for, and charged cells are corrected to a lone defect. HSE06, r²SCAN+rVV10 and rev-vdW-DF2 are relaxed on their own lattices. The screened hybrid, whose exact exchange follows the sheet's screening, is a single point on HSE06's structure. X_Y is X on a site of Y, v a vacancy, ad an adatom and i an interstitial. The levels missed their lab check, by about 15% of the gap against 12 that were measured on substrates, and ordered those no better than chance. HSE06's type of doping was right in 24 of 26 cases. No formation energy was checked against a measurement."], "members": [{"member": "v_S", "HSE06": 3.41, "r²SCAN+rVV10": 3.44, "rev-vdW-DF2": 3.27}, {"member": "H_S", "HSE06": 3.09, "r²SCAN+rVV10": 3.13, "rev-vdW-DF2": 3.1}, {"member": "B_S", "HSE06": 4.16, "r²SCAN+rVV10": 4.09, "rev-vdW-DF2": 3.99}, {"member": "C_S", "HSE06": 3.94, "r²SCAN+rVV10": 3.79, "rev-vdW-DF2": 3.64}, {"member": "N_S", "HSE06": 2.19, "r²SCAN+rVV10": 1.8, "rev-vdW-DF2": 1.72}, {"member": "F_S", "HSE06": 0.14, "r²SCAN+rVV10": -0.17, "rev-vdW-DF2": 0.02}, {"member": "Si_S", "HSE06": 3.71, "r²SCAN+rVV10": 3.75, "rev-vdW-DF2": 3.55}, {"member": "P_S", "HSE06": 2.02, "r²SCAN+rVV10": 1.95, "rev-vdW-DF2": 1.88}, {"member": "Cl_S", "note": "The defect overlaps its images, so this value depends on the cell's size. In r²SCAN+rVV10 it moves by +0.19 eV from Γ to the zone's boundary. In r²SCAN+rVV10 and rev-vdW-DF2 a carrier spreads over the cell, unlike in HSE06. At the charge 0, r²SCAN+rVV10 has another shape or spin than HSE06, and rev-vdW-DF2 starts from that.", "HSE06": 1.74, "r²SCAN+rVV10": 1.39, "rev-vdW-DF2": 1.45}, {"member": "Ge_S", "HSE06": 3.83, "r²SCAN+rVV10": 3.84, "rev-vdW-DF2": 3.62}, {"member": "As_S", "note": "In r²SCAN+rVV10 and rev-vdW-DF2 a carrier spreads over the cell, unlike in HSE06.", "HSE06": 2.26, "r²SCAN+rVV10": 2.16, "rev-vdW-DF2": 2.14}, {"member": "Se_S", "HSE06": 0.32, "r²SCAN+rVV10": 0.39, "rev-vdW-DF2": 0.43}, {"member": "Br_S", "note": "The defect overlaps its images, so this value depends on the cell's size. In r²SCAN+rVV10 it moves by +0.16 eV from Γ to the zone's boundary. In r²SCAN+rVV10 and rev-vdW-DF2 a carrier spreads over the cell, unlike in HSE06.", "HSE06": 2.14, "r²SCAN+rVV10": 2.09, "rev-vdW-DF2": 2.12}, {"member": "Sb_S", "HSE06": 2.8, "r²SCAN+rVV10": 2.81, "rev-vdW-DF2": 2.67}, {"member": "Te_S", "HSE06": 1.09, "r²SCAN+rVV10": 1.19, "rev-vdW-DF2": 1.17}, {"member": "I_S", "HSE06": 2.7, "r²SCAN+rVV10": 2.71, "rev-vdW-DF2": 2.66}, {"member": "W_S", "HSE06": 6.88, "r²SCAN+rVV10": 7.0, "rev-vdW-DF2": 6.8}, {"member": "Au_S", "HSE06": 3.79, "r²SCAN+rVV10": 3.93, "rev-vdW-DF2": 3.67}], "agreement": {"margin": 0.1, "all methods": {"on_each_member's_sign": {"agree": 17, "disagree": 1}, "on_each_pair's_order": {"agree": 142, "disagree": 2, "too_close_to_tell": 9}}, "r²SCAN+rVV10 against HSE06": {"on_each_member's_sign": {"agree": 17, "disagree": 1}, "on_each_pair's_order": {"agree": 142, "disagree": 2, "too_close_to_tell": 9}, "mean_difference": -0.0511, "mean_absolute_difference_as_percent_of_the_mean_size": 4.1, "mean_absolute_difference_in_changes_between_members_as_percent_of_their_mean_size": 9.9}, "rev-vdW-DF2 against HSE06": {"on_each_member's_sign": {"agree": 17, "disagree": 0, "too_close_to_tell": 1}, "on_each_pair's_order": {"agree": 142, "disagree": 1, "too_close_to_tell": 10}, "mean_difference": -0.128, "mean_absolute_difference_as_percent_of_the_mean_size": 5.4, "mean_absolute_difference_in_changes_between_members_as_percent_of_their_mean_size": 8.8}}}, {"quantity": "the (+1/0) level, in eV above the middle of each method's own gap", "methods_and_checks": ["Plane-wave DFT, of single defects or pairs in free-standing monolayers, in cells of 72 to 252 sites at Γ, with no spin–orbit coupling. Each charge's lowest shape and spin was searched for, and charged cells are corrected to a lone defect. HSE06, r²SCAN+rVV10 and rev-vdW-DF2 are relaxed on their own lattices. The screened hybrid, whose exact exchange follows the sheet's screening, is a single point on HSE06's structure. X_Y is X on a site of Y, v a vacancy, ad an adatom and i an interstitial. The levels missed their lab check, by about 15% of the gap against 12 that were measured on substrates, and ordered those no better than chance. HSE06's type of doping was right in 24 of 26 cases. No formation energy was checked against a measurement."], "members": [{"member": "v_S", "note": "No such level was found in or near the gap."}, {"member": "H_S", "note": "HSE06's gap is 1.87 eV.", "HSE06": -0.48, "screened hybrid": -0.46, "r²SCAN+rVV10": -0.47, "rev-vdW-DF2": -0.4}, {"member": "B_S", "note": "HSE06's gap is 1.87 eV. At the charge +1 the carrier is lower when spread over the cell in r²SCAN+rVV10, where a higher state that holds it is counted.", "HSE06": -1.18, "screened hybrid": -1.15, "r²SCAN+rVV10": -1.11, "rev-vdW-DF2": -1.04}, {"member": "C_S", "note": "No such level was found in or near the gap."}, {"member": "N_S", "note": "HSE06's gap is 1.87 eV.", "HSE06": -1.02, "screened hybrid": -0.99, "r²SCAN+rVV10": -0.89, "rev-vdW-DF2": -0.86}, {"member": "F_S", "note": "HSE06's gap is 1.87 eV.", "HSE06": -0.1, "screened hybrid": -0.05, "r²SCAN+rVV10": -0.07, "rev-vdW-DF2": -0.03}, {"member": "Si_S", "note": "No such level was found in or near the gap."}, {"member": "P_S", "note": "HSE06's gap is 1.87 eV. The defect overlaps its images, so this value depends on the cell's size.", "HSE06": -1.22, "screened hybrid": -1.17}, {"member": "Cl_S", "note": "HSE06's gap is 1.87 eV. The defect overlaps its images, so this value depends on the cell's size. In r²SCAN+rVV10 it moves by +0.18 eV from Γ to the zone's boundary. In r²SCAN+rVV10, rev-vdW-DF2 and r²SCAN+rVV10 with spin–orbit coupling a carrier spreads over the cell, unlike in HSE06. At the charge 0, r²SCAN+rVV10 has another shape or spin than HSE06, and rev-vdW-DF2 starts from that.", "HSE06": 0.33, "screened hybrid": 0.33, "r²SCAN+rVV10": 0.27, "rev-vdW-DF2": 0.28}, {"member": "Ge_S", "note": "HSE06's gap is 1.87 eV. At the charge +1 the carrier is lower when spread over the cell in r²SCAN+rVV10, where a higher state that holds it is counted.", "HSE06": -1.16, "screened hybrid": -1.12, "r²SCAN+rVV10": -1.18, "rev-vdW-DF2": -0.95}, {"member": "As_S", "note": "No such level was found in or near the gap."}, {"member": "Se_S", "note": "No such level was found in or near the gap."}, {"member": "Br_S", "note": "HSE06's gap is 1.87 eV. The defect overlaps its images, so this value depends on the cell's size. In r²SCAN+rVV10 it moves by +0.16 eV from Γ to the zone's boundary. In r²SCAN+rVV10, rev-vdW-DF2 and r²SCAN+rVV10 with spin–orbit coupling a carrier spreads over the cell, unlike in HSE06.", "HSE06": 0.33, "screened hybrid": 0.32, "r²SCAN+rVV10": 0.27, "rev-vdW-DF2": 0.28}, {"member": "Sb_S", "note": "No such level was found in or near the gap."}, {"member": "Te_S", "note": "No such level was found in or near the gap."}, {"member": "I_S", "note": "HSE06's gap is 1.87 eV.", "HSE06": 0.31, "screened hybrid": 0.29, "r²SCAN+rVV10": 0.25, "rev-vdW-DF2": 0.26}, {"member": "W_S", "note": "HSE06's gap is 1.87 eV.", "HSE06": -0.38, "screened hybrid": -0.34, "r²SCAN+rVV10": -0.36, "rev-vdW-DF2": -0.34}, {"member": "Au_S", "note": "HSE06's gap is 1.87 eV.", "HSE06": -0.18, "screened hybrid": -0.17, "r²SCAN+rVV10": -0.2, "rev-vdW-DF2": -0.18}], "agreement": {"margin": 0.1, "all methods": {"on_each_member's_sign": {"agree": 10, "disagree": 0, "too_close_to_tell": 1}, "on_each_pair's_order": {"agree": 46, "disagree": 0, "too_close_to_tell": 9}}, "screened hybrid against HSE06": {"on_each_member's_sign": {"agree": 10, "disagree": 0, "too_close_to_tell": 1}, "on_each_pair's_order": {"agree": 47, "disagree": 0, "too_close_to_tell": 8}, "mean_difference": 0.0218, "mean_absolute_difference_as_percent_of_the_mean_size": 4.5, "mean_absolute_difference_in_changes_between_members_as_percent_of_their_mean_size": 3.8}, "r²SCAN+rVV10 against HSE06": {"on_each_member's_sign": {"agree": 9, "disagree": 0, "too_close_to_tell": 1}, "on_each_pair's_order": {"agree": 39, "disagree": 0, "too_close_to_tell": 6}, "mean_difference": 0.004, "mean_absolute_difference_as_percent_of_the_mean_size": 8.8, "mean_absolute_difference_in_changes_between_members_as_percent_of_their_mean_size": 10.1}, "rev-vdW-DF2 against HSE06": {"on_each_member's_sign": {"agree": 9, "disagree": 0, "too_close_to_tell": 1}, "on_each_pair's_order": {"agree": 38, "disagree": 0, "too_close_to_tell": 7}, "mean_difference": 0.055, "mean_absolute_difference_as_percent_of_the_mean_size": 15.5, "mean_absolute_difference_in_changes_between_members_as_percent_of_their_mean_size": 15.7}}}, {"quantity": "the (0/-1) level, in eV above the middle of each method's own gap", "methods_and_checks": ["Plane-wave DFT, of single defects or pairs in free-standing monolayers, in cells of 72 to 252 sites at Γ, with no spin–orbit coupling. Each charge's lowest shape and spin was searched for, and charged cells are corrected to a lone defect. HSE06, r²SCAN+rVV10 and rev-vdW-DF2 are relaxed on their own lattices. The screened hybrid, whose exact exchange follows the sheet's screening, is a single point on HSE06's structure. X_Y is X on a site of Y, v a vacancy, ad an adatom and i an interstitial. The levels missed their lab check, by about 15% of the gap against 12 that were measured on substrates, and ordered those no better than chance. HSE06's type of doping was right in 24 of 26 cases. No formation energy was checked against a measurement."], "members": [{"member": "v_S", "note": "HSE06's gap is 1.87 eV.", "HSE06": 0.81, "screened hybrid": 0.81, "r²SCAN+rVV10": 0.78, "rev-vdW-DF2": 0.84}, {"member": "H_S", "note": "HSE06's gap is 1.87 eV.", "HSE06": 0.69, "screened hybrid": 0.69, "r²SCAN+rVV10": 0.67, "rev-vdW-DF2": 0.73}, {"member": "B_S", "note": "HSE06's gap is 1.87 eV.", "HSE06": -0.24, "screened hybrid": -0.19, "r²SCAN+rVV10": -0.19, "rev-vdW-DF2": -0.17}, {"member": "C_S", "note": "HSE06's gap is 1.87 eV.", "HSE06": 0.42, "screened hybrid": 0.38, "r²SCAN+rVV10": 0.39, "rev-vdW-DF2": 0.47}, {"member": "N_S", "note": "HSE06's gap is 1.87 eV.", "HSE06": 0.0, "screened hybrid": 0.02, "r²SCAN+rVV10": 0.04, "rev-vdW-DF2": 0.05}, {"member": "F_S", "note": "HSE06's gap is 1.87 eV.", "HSE06": 1.18, "screened hybrid": 1.19, "r²SCAN+rVV10": 1.11, "rev-vdW-DF2": 0.94}, {"member": "Si_S", "note": "HSE06's gap is 1.87 eV.", "HSE06": 0.07, "screened hybrid": 0.02, "r²SCAN+rVV10": 0.03, "rev-vdW-DF2": 0.12}, {"member": "P_S", "note": "HSE06's gap is 1.87 eV.", "HSE06": -0.31, "screened hybrid": -0.27, "r²SCAN+rVV10": -0.22, "rev-vdW-DF2": -0.22}, {"member": "Cl_S", "note": "No such level was found in or near the gap."}, {"member": "Ge_S", "note": "HSE06's gap is 1.87 eV.", "HSE06": -0.05, "screened hybrid": -0.1, "r²SCAN+rVV10": -0.08, "rev-vdW-DF2": 0.01}, {"member": "As_S", "note": "HSE06's gap is 1.87 eV. In r²SCAN+rVV10, rev-vdW-DF2 and r²SCAN+rVV10 with spin–orbit coupling a carrier spreads over the cell, unlike in HSE06.", "HSE06": -0.42, "screened hybrid": -0.38, "r²SCAN+rVV10": -0.28, "rev-vdW-DF2": -0.28}, {"member": "Se_S", "note": "No such level was found in or near the gap."}, {"member": "Br_S", "note": "No such level was found in or near the gap."}, {"member": "Sb_S", "note": "HSE06's gap is 1.87 eV.", "HSE06": -0.32, "screened hybrid": -0.28, "r²SCAN+rVV10": -0.29, "rev-vdW-DF2": -0.24}, {"member": "Te_S", "note": "No such level was found in or near the gap."}, {"member": "I_S", "note": "HSE06's gap is 1.87 eV.", "HSE06": 1.22, "screened hybrid": 1.18}, {"member": "W_S", "note": "HSE06's gap is 1.87 eV.", "HSE06": 0.75, "screened hybrid": 0.75, "r²SCAN+rVV10": 0.71, "rev-vdW-DF2": 0.78}, {"member": "Au_S", "note": "HSE06's gap is 1.87 eV.", "HSE06": 0.81, "screened hybrid": 0.83, "r²SCAN+rVV10": 0.77, "rev-vdW-DF2": 0.81}], "agreement": {"margin": 0.1, "all methods": {"on_each_member's_sign": {"agree": 11, "disagree": 0, "too_close_to_tell": 3}, "on_each_pair's_order": {"agree": 75, "disagree": 0, "too_close_to_tell": 16}}, "screened hybrid against HSE06": {"on_each_member's_sign": {"agree": 11, "disagree": 0, "too_close_to_tell": 3}, "on_each_pair's_order": {"agree": 79, "disagree": 0, "too_close_to_tell": 12}, "mean_difference": 0.00286, "mean_absolute_difference_as_percent_of_the_mean_size": 5.5, "mean_absolute_difference_in_changes_between_members_as_percent_of_their_mean_size": 6.1}, "r²SCAN+rVV10 against HSE06": {"on_each_member's_sign": {"agree": 10, "disagree": 0, "too_close_to_tell": 3}, "on_each_pair's_order": {"agree": 65, "disagree": 0, "too_close_to_tell": 13}, "mean_difference": 0.00385, "mean_absolute_difference_as_percent_of_the_mean_size": 10.7, "mean_absolute_difference_in_changes_between_members_as_percent_of_their_mean_size": 10.7}, "rev-vdW-DF2 against HSE06": {"on_each_member's_sign": {"agree": 10, "disagree": 0, "too_close_to_tell": 3}, "on_each_pair's_order": {"agree": 65, "disagree": 0, "too_close_to_tell": 13}, "mean_difference": 0.0346, "mean_absolute_difference_as_percent_of_the_mean_size": 15.3, "mean_absolute_difference_in_changes_between_members_as_percent_of_their_mean_size": 12.6}}}]}